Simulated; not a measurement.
{"formula": "CsPbCrF6", "space_group": "Imma", "property": "magnetic ordering temperature, exchange couplings and magnons", "method": {"name": "r²SCAN+U (U = 1 eV on Cr) fit to collinear orders' energies, with a classical Monte Carlo", "program": "The DFT code and UppASD 6.0.2", "known_error": "On oxides and fluorides with a U it was mostly too low, and came within a quarter of the measured ordering temperature for 7 of 9 in our first test but only 1 of 11 in a second, where it gave 0.1 to 2 times the measured one, and it was far too high for a ferromagnetic iodide."}, "notes": ["These values belong to the calculated collinear order, which may well not be the real one, and another order would have others.", "The couplings are from the energies of collinear orders, with the relaxed crystal held. 10 runs were made, in cells of up to 36 atoms. The k-meshes have 16 to 27 points.", "The Curie–Weiss temperature is much rougher than an ordering temperature, and can have the wrong sign where couplings compete.", "A coupling's neighbours are the number of such pairs that an atom of its first site has, on average.", "With the same couplings, quantum spins S would have mean-field and Curie–Weiss temperatures (S + 1)/S times as large as these classical ones.", "With a U the couplings and magnons may still be too strong. Classical spins order too low, which can hide that in the temperature.", "The values leave out spin–orbit coupling.", "The remaining notes are on the crystal's structure and ground state.", "In our tests on five chlorides and bromides, the gap in r²SCAN with a U was up to 1.5 eV too narrow. We have tested no fluoride, whose gap may be several eV too narrow.", "r²SCAN+U can choose the wrong magnetic order, or give one to a crystal that really has none."], "caution": "Some of these results are doubtful; see the notes after them.", "values": {"neel_temperature_K": null, "mean_field_temperature_K": 16, "curie_weiss_temperature_K": -16, "model_keeps_the_order": true, "magnon_bandwidth_meV": 2.8, "fastest_magnon_speed_km_per_s": 1.6, "mean_spins_with_what_they_induce_μB": {"Cr": 3.0}, "chief_couplings": [{"pair": "Cr–Cr", "distance_Å": 3.75, "neighbours": 2, "spins": "opposed", "J_meV": -2.09}]}, "structure": {"cell": {"a": 7.504, "b": 8.174, "c": 10.475}, "sites": [["Cs", "4e", 0, 0.25, 0.598], ["Pb", "4a", 0, 0, 0], ["Cr", "4c", 0.25, 0.25, 0.25], ["F", "4e", 0, 0.25, 0.2036], ["F", "4e", 0, 0.25, 0.8821], ["F", "16j", 0.2223, 0.0857, 0.3771]], "relaxed_in": "r²SCAN+U (U = 1 eV on Cr)", "starting_structure": "a calculated one from the Alexandria database"}, "ground_state": {"method": "r²SCAN+U", "program": "dft", "energy_above_hull_meV_per_atom": 9, "magnetic_order": "antiferromagnetic"}, "notes_on_the_results": {"notes": ["They are fitted to E = −Σ J e·e over pairs of unit vectors, so a positive J favours parallel spins. There are 3 couplings, out to 7.5 Å, which take in those of longer bonds. Of the couplings, 2 are too small to tell from none, and taken as none. The fit misses the energies by 0.08 meV per spin, where those energies span 4.3 meV per spin. So large a misfit could hide weak couplings that matter, so the results are rough.", "All of one atom's couplings add up to: Cr +4.18 meV. In such a sum each counts as positive where it favours this order. In the model, parallel spins lie 4.2 meV per spin above this order, with the structure held.", "In the model this order is stable against every small turn, so no spiral, canting or other order lies lower.", "In a classical Monte Carlo (UppASD) it orders at 0.51 K, against 16 K in mean field. Its couplings of over a twentieth of the strongest join the spins only into chains. The Monte Carlo's figure then rests on what little holds the order together, and on the shape of the sample that was simulated, so it isn't given as a value. Whether and where the real crystal orders would also depend on quantum fluctuations and on the anisotropy, which is left out.", "The magnons are from linear spin-wave theory without anisotropy. The long waves' speed in the slowest direction couldn't be settled."]}, "run_times": {"this_property": ["r²SCAN+U single point, 2 runs (18 atoms, 3×3×3 k-mesh, spin-polarised): 23 to 27 s each on 4 vCPUs (Intel Xeon).", "r²SCAN+U single point, 8 runs (36 atoms, spin-polarised): from 8 s (3×3×3 k-mesh) to 24 s (16 k-points) on 16 vCPUs, summing to 2.2 min.", "UppASD, classical Heisenberg Monte Carlo temperature scan with the model's ground state and spin waves (2 spins and 2 couplings per cell, supercells of some thousands of spins): 24 s on 16 vCPUs (AMD EPYC).", "Together these used 45 vCPU-minutes."]}}